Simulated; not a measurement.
{"formula": "BiScO4", "space_group": "Cmmm", "property": "point defect", "of": {"defect": "Mg on Sc's site"}, "method": {"name": "HSE06 supercell at one k-point, with the atoms held where r²SCAN left them after a search in PBEsol, and corrected for its size", "program": "VASP 6.6.1, with our DFT code for the band gap and the permittivities, and pydefect 0.10.1 for the correction", "known_error": "Only two deep acceptors' levels were checked, which were 0.06 and 0.13 eV deeper than measured; it binds localised holes less deeply than our study in r²SCAN, by up to 2 eV in the widest gaps."}, "notes": ["Charges from +1 to −1 were calculated, in a supercell of 72 atoms whose images lie 9.7 Å apart. There, at one mean-value k-point, away from Γ, VASP relaxed ten defect structures with PBEsol, and then, with r²SCAN, the best at each charge that the defect held. A relaxation stops, often at its first step in the second functional, once it is predicted to gain under 4 meV more in the first or 8 meV in the second, and that gain is counted. One that runs out of steps may have up to 50 meV left. The size correction (after Kumagai and Oba) uses a static permittivity of 16.5 to 17.6 by axis.", "Only the nearest neighbours are listed, so longer bonds may be left out."], "caution": "Some of these results are doubtful; see the notes after them.", "structure": {"cell": {"a": 6.735, "b": 6.992, "c": 3.282}, "sites": [["Bi", "2a", 0, 0, 0], ["Sc", "2c", 0.5, 0, 0.5], ["O", "4g", 0.3059, 0, 0], ["O", "4j", 0, 0.1952, 0.5]], "relaxed_in": "r²SCAN", "starting_structure": "a calculated one from the Alexandria database"}, "values": {"host_band_gap_eV": 1.75, "stable_charges": [0, -1], "further_charges_may_be_stable": true, "transition_levels": [{"charges": "0/-1", "above_valence_band_eV": 0.62, "below_conduction_band_eV": 1.13}]}, "ground_state": {"method": "r²SCAN", "program": "our DFT code", "energy_above_hull_meV_per_atom": 22, "magnetic_order": "none"}, "notes_on_the_results": {"notes": ["VASP then ran HSE06 on three of the defect's structures and on the perfect cell, with the atoms held. Those are the states that were stable in r²SCAN or might become so, and the hybrid hasn't tested any other charge. The valence-band top is the perfect cell's highest level, moved by r²SCAN's step from its k-point to the true top, and the gap of 1.7 eV is HSE06's by our DFT code. These values leave out spin–orbit coupling, which widens the ground state's gap by 0.04 eV.", "As the Fermi level rises through the gap, the defect's charge goes from 0 to −1. (0/−1) lies 0.62 eV above the valence-band top and 1.13 eV below the conduction-band bottom. No positive state was found to be stable in the gap (but no starting structure put a second hole into the first one's distortion).", "Counting from the valence-band top, the study from r²SCAN's energies, in the same gap, has (0/−1) at 0.49 eV. That study's energy at a charge of 0 isn't plain r²SCAN's, whose self-interaction tends to spread a carrier. The trapped hole's energy is taken from its orbital, as calculated in the same structure without that carrier.", "At a charge of −1, it has 6 O at 2.09 to 2.11 Å, where Sc had 6 O at 2.10 to 2.13 Å. At a charge of 0, with one unpaired electron and 81% of the atoms' spin on one O, it has 6 O at 2.04 to 2.13 Å, where Sc had 6 O at 2.10 to 2.13 Å.", "At a charge of +1, HSE06 leaves a force of 1.8 eV/Å, net of any in the perfect cell, on an atom of a localised state that misses being stable by 0.41 eV, so that state might gain up to some tenths of an eV by relaxing. With self-interaction taken out, the study in r²SCAN traps a hole 0.49 eV from the valence-band top, at a charge of 0. Methods can differ by half an eV or more on such a carrier, even on one structure.", "The remaining notes are on the crystal's structure and ground state.", "At its size, the gap in r²SCAN is typically 20 to 40% too narrow, by our tests, and can be under half the real one."]}, "run_times": {"this_property": ["Our DFT code, r²SCAN single point (6 atoms, 128 k-points): 5 s on 4 vCPUs (AMD EPYC).", "Our DFT code, HSE06 single point with band energies (6 atoms, 216 k-points, bands at 1 k-point): 31 s on 16 vCPUs (AMD EPYC).", "Our DFT code, r²SCAN single point with band energies (6 atoms, 216 k-points, bands at 4 k-points): 6 s on 4 vCPUs (AMD EPYC).", "Our DFT code, r²SCAN DFPT Γ-point phonons, permittivity and Born charges with their ground state (6 atoms, 512 k-points, further k-points of its own for the field's response): 42 s on 16 vCPUs (AMD EPYC).", "pydefect, finite-size charge corrections, 15 runs: 2 to 3 s each on 4 vCPUs (AMD EPYC), summing to 32 s.", "Its runs, timed or not, include those on the perfect crystal, and the semilocal search for the defect's structures."]}}